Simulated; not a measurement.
{"formula": "HfSeS", "space_group": "P3m1", "property": "piezoelectric response", "method": {"name": "r²SCAN+rVV10, from the Berry phases and stresses of strained cells, the Born charges and the vibrations at Γ, at 0 K, with the response to a field in r²SCAN", "program": "dft", "known_error": "In our tests of r²SCAN on three crystals like wurtzite, d₃₃ was 2 to 20% from the measured one, and a soft crystal's coefficients, or those whose electrons' and atoms' parts largely cancel, can be much further off."}, "notes": ["The coefficients are the independent ones of one domain, in Voigt's notation, with x along a and y in the plane of a and b. e is for a held strain, and d for a free crystal. Both change sign in the inverted crystal.", "The values leave out spin–orbit coupling.", "The remaining notes are on the crystal's structure and ground state.", "With spin–orbit coupling a gap in r²SCAN+rVV10 is usually too narrow, so it needn't be nearer the real one than the gap without."], "caution": "The crystal's structure or ground state is in some doubt; see the notes after the results.", "values": {"largest_longitudinal_e_C_per_m2": 0.21, "largest_longitudinal_d_pC_per_N": 2.7, "largest_shear_d_pC_per_N": 5.1, "size_of_hydrostatic_d_pC_per_N": 0.9, "largest_longitudinal_g_mV_m_per_N": 10.9, "largest_thickness_coupling_k2_percent": 0.2, "largest_shear_thickness_coupling_k2_percent": 0.2, "largest_clamped_film_e31f_C_per_m2": 0.21, "largest_harvesting_figure_GPa": 0.16, "e_C_per_m2": {"e15": -0.05, "e22": -0.19, "e31": -0.06, "e33": -0.01}, "d_pC_per_N": {"d15": -4.1, "d22": -1.6, "d31": -0.4, "d33": -0.1}, "elastic_constants_GPa": {"C11": 139, "C12": 27.0, "C13": 8.5, "C33": 36.4, "C44": 10.4, "C14": -3.1}}, "structure": {"cell": {"a": 3.69, "c": 6.051}, "sites": [["Hf", "1a", 0, 0, 0], ["Se", "1b", "1/3", "2/3", 0.2655], ["S", "1c", "2/3", "1/3", 0.7708]], "relaxed_in": "r²SCAN+rVV10", "starting_structure": "a calculated one from the Materials Project"}, "ground_state": {"method": "r²SCAN+rVV10", "program": "dft", "energy_above_hull_meV_per_atom": 2, "magnetic_order": "none"}, "notes_on_the_results": {"notes": ["The longitudinal e is largest in size along (x, y, z) = (0.00, 0.97, 0.25), at −0.21 C/m². Of that, −0.03 comes from the electrons with the atoms held, and −0.18 from the atoms' shifts, to which the vibration at 228 cm⁻¹ (85% S and 12% Se, by kinetic energy) gives −1.05.", "A plate's most nearly longitudinal thickness vibration has a coupling k² of up to 0.2%, with the plate's normal along (x, y, z) = (0.00, 0.58, 0.81). Along it, the static permittivity with the cell held is 17.0, and the stiffness against stretching is 47 GPa. A shear thickness vibration's k² is up to 0.2%, with the normal along a. Its motion is along (x, y, z) = (0.00, 1.00, −0.07), with an e of 0.19 C/m² in size and a stiffness at zero field of 56.3 GPa. The static permittivity along that normal is 38.8.", "In a film that its substrate holds in the plane, the transverse coefficient e₃₁,f, which is the charge on its faces for a stretch in the plane, is up to 0.21 C/m² in size, with the film's normal along (x, y, z) = (0.00, −0.99, 0.15). With that normal, e₃₁,f is −0.21 C/m² for a stretch along (x, y, z) = (1.00, 0.00, 0.00), against +0.01 for one across that. Of the −0.21, +0.03 comes from the electrons with the atoms held, and −0.24 from the atoms' shifts, to which the vibration at 115 cm⁻¹ (61% Se and 36% Hf, by kinetic energy) gives −0.26. The harvesting figure e₃₁,f²/ε is up to 0.16 GPa, with the normal along (x, y, z) = (0.00, −0.58, 0.81), where e₃₁,f is 0.16 C/m² in size and the film's relative permittivity is 16.9.", "In size, the largest longitudinal d is 2.7 pC/N, along (x, y, z) = (0.00, 0.89, 0.45). The largest voltage coefficient g of a plate with electrodes on its faces, which is d over the free crystal's permittivity, both along its normal, is 10.9 mV m/N, along (x, y, z) = (0.00, 0.69, 0.72). The largest shear coefficient of any cut is 5.1 pC/N in size, with the field along a, and the shear in a plane that contains the field. The hydrostatic coefficient, which is the polarisation that an equal pressure on all sides gives, is 0.9 pC/N in size. For a field along the polar axis, in whichever sense gives the larger result, the least of the three principal strain coefficients is 0.1 pC/N. That is no further from zero than its error of 0.8 pC/N, so its sign isn't settled.", "The remaining notes are on the crystal's structure and ground state.", "At its size, the gap in r²SCAN+rVV10 is typically 20 to 40% too narrow, by our tests, and can be under half the real one."]}, "run_times": {"this_property": ["r²SCAN+rVV10 finite-difference Γ-point phonons with their ground state (3 atoms, 243 k-points): 24 s on 4 vCPUs (AMD EPYC).", "r²SCAN DFPT permittivity and Born charges with their ground state (3 atoms, 243 k-points, 1,125-point k-mesh for the density and further k-points of its own for the field's response): 1.8 min on 4 vCPUs (Intel Xeon Platinum 8259CL).", "r²SCAN+rVV10 single point with Berry-phase polarisation, 5 runs (3 atoms, 486 k-points): 8 to 15 s each on 4 vCPUs (AMD EPYC), summing to 62 s.", "Together these used 13 vCPU-minutes."]}}